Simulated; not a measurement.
{"formula": "SbBO4", "space_group": "I4_1/amd", "property": "effective masses", "method": {"name": "r²SCAN without spin–orbit coupling or phonons, as the bare bands' conductivity masses, averaged over each edge's carriers at 300 K", "program": "The DFT code and BoltzTraP2 26.3.1", "known_error": "In our tests against HSE06 with spin–orbit coupling, r²SCAN's mean masses were 8% off for the electrons of 12 semiconductors and 13% off for the holes of nine, which were mostly too light."}, "notes": ["A carrier's mass is the harmonic mean over directions.", "The distance to the next band is the least at one k-point, among the states within 0.1 eV of the edge.", "Coordinates of k are in the reciprocal axes of the conventional cell.", "The remaining notes are on the crystal's structure and ground state.", "The gap in r²SCAN is typically 20 to 30% too narrow, by our tests."], "values": {"electron_mass_mₑ": 0.31, "electron_masses_by_direction_mₑ": {"in the ab plane": 0.29, "along c": 0.36}, "electron_density_of_states_mass_mₑ": 0.3, "effective_density_of_conduction_states_at_300_K_per_cm3": 4.2e+18, "conduction_bottom_at": "Γ", "distance_to_the_next_conduction_band_eV": 1.67, "hole_mass_mₑ": 2.0, "hole_masses_by_direction_mₑ": {"in the ab plane": 1.6, "along c": 3.6}, "hole_density_of_states_mass_mₑ": 3.1, "effective_density_of_valence_states_at_300_K_per_cm3": 1.4e+20, "valence_top_at": "near k = (0, 0, 0.23)", "distance_to_the_next_valence_band_eV": 0.36}, "structure": {"origin_choice": 2, "cell": {"a": 6.235, "c": 5.546}, "sites": [["Sb", "4a", 0, 0.75, 0.125], ["B", "4b", 0, 0.25, 0.375], ["O", "16h", 0, 0.0735, 0.1973]], "relaxed_in": "r²SCAN", "starting_structure": "a calculated one from the Open Quantum Materials Database"}, "ground_state": {"method": "r²SCAN", "program": "dft", "energy_above_hull_meV_per_atom": 91, "magnetic_order": "none"}, "run_times": {"this_property": ["r²SCAN single point with band energies, 4 runs (12 atoms, 5×5×5 k-mesh): from 11 s (bands at 59 k-points) to 18 s (bands at 144 k-points) on 4 vCPUs (Intel Xeon), summing to 56 s.", "r²SCAN single point with band energies, 2 runs (12 atoms, 5×5×5 k-mesh, bands at 320 k-points): 8 to 9 s each on 16 vCPUs (Intel Xeon).", "BoltzTraP2, band interpolation and Boltzmann transport (12 atoms, 4 bands, 293 irreducible k-points): 21 s on 4 vCPUs (AMD EPYC).", "Together these used 9.7 vCPU-minutes."]}}